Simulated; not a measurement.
{"material": "amorphous Si₁₃In₁₀As₆S₇₁", "nominal_atomic_percent": {"As": 6.0, "In": 10.0, "S": 71.0, "Si": 13.0}, "how_its_cells_were_made": "A learned potential (a NEP) cooled 6 melts of about 100 atoms (starting temperature 1200 K) at 0.7 K/ps, under 0.3 GPa, and another, PET-MAD, annealed them. VASP, in r²SCAN+rVV10 without spin, then relaxed each glass's atoms and volume at 0 K. The melts were cooled under a load, which was chosen to bring six trial glasses near their measured densities. So fast a quench leaves more disorder than a real glass has, and the composition may really crystallise or unmix.", "cell": "Number 2 of 6. One cell's values scatter about the glass's.", "atoms_in_the_cell": {"As": 6, "In": 10, "S": 71, "Si": 13}, "structure": {"method": "A learned potential's quench, last relaxed in r²SCAN+rVV10 by our DFT code.", "cubic_cell_side_angstrom": 13.944, "positions_angstrom": {"As": [[7.8, 11.59, 13.51], [8.07, 1.81, 7.27], [5.99, 4.18, 11.98], [3.69, 2.74, 9.03], [6.54, 12.25, 5.12], [2.68, 6.24, 10.35]], "In": [[5.99, 13.52, 1.67], [2.67, 8.64, 12.81], [1.4, 11.2, 1.03], [1.27, 12.91, 10.35], [4.91, 9.82, 1.48], [13.8, 8.95, 10.29], [0.38, 11.14, 7.3], [4.48, 12.24, 8.0], [4.51, 11.67, 11.9], [3.29, 12.59, 4.12]], "S": [[3.44, 0.21, 11.23], [3.77, 12.14, 1.67], [12.74, 3.7, 9.12], [7.79, 8.61, 8.45], [2.42, 8.94, 1.36], [12.84, 2.0, 13.79], [4.64, 2.48, 6.98], [4.59, 11.07, 5.61], [2.97, 6.14, 12.53], [10.63, 7.39, 3.88], [5.49, 0.1, 4.14], [11.17, 13.07, 5.53], [9.81, 5.31, 10.3], [2.17, 9.4, 6.98], [5.25, 10.79, 9.77], [12.86, 9.58, 5.97], [3.63, 1.56, 1.69], [2.36, 8.53, 10.2], [8.86, 0.95, 0.05], [11.2, 3.92, 4.69], [7.24, 11.25, 1.74], [2.09, 12.94, 7.91], [1.99, 0.7, 4.58], [7.87, 1.24, 1.78], [10.45, 11.88, 6.93], [4.08, 4.73, 2.59], [1.09, 4.64, 0.69], [7.41, 8.29, 3.6], [7.1, 3.0, 10.33], [4.62, 0.66, 9.61], [9.25, 9.84, 9.32], [10.05, 13.2, 8.67], [6.29, 13.2, 12.99], [13.35, 8.09, 1.96], [0.23, 6.53, 7.33], [5.38, 8.29, 3.4], [8.54, 7.89, 6.72], [8.26, 4.77, 3.61], [11.87, 7.74, 9.3], [4.47, 3.35, 1.13], [4.96, 6.22, 9.63], [5.17, 9.43, 12.99], [6.17, 6.33, 11.25], [0.89, 11.54, 3.65], [10.61, 8.71, 0.34], [1.43, 3.24, 11.59], [12.52, 5.15, 12.29], [7.9, 4.3, 13.2], [1.71, 3.87, 5.35], [13.83, 8.31, 12.69], [10.47, 8.69, 10.48], [5.14, 3.94, 4.2], [2.06, 11.4, 12.41], [0.34, 3.72, 2.4], [9.62, 13.01, 13.88], [8.0, 9.34, 5.25], [10.22, 1.11, 8.04], [12.88, 0.48, 2.77], [12.93, 11.34, 0.45], [1.94, 1.05, 0.6], [1.62, 2.25, 8.32], [13.33, 0.59, 10.46], [13.34, 11.26, 9.61], [10.42, 2.37, 11.51], [3.73, 5.99, 6.73], [13.19, 13.5, 6.08], [6.8, 13.01, 7.18], [10.99, 5.35, 1.38], [8.64, 4.02, 7.12], [8.46, 1.53, 5.05], [1.35, 7.27, 4.4]], "Si": [[13.89, 3.73, 13.04], [11.47, 4.09, 10.77], [12.7, 9.27, 0.29], [0.57, 8.32, 6.12], [10.3, 5.35, 3.38], [11.36, 7.41, 1.87], [1.72, 5.89, 5.97], [3.77, 4.06, 5.84], [8.81, 3.74, 11.35], [9.14, 3.55, 5.11], [0.29, 2.4, 9.99], [0.3, 13.52, 4.15], [0.14, 1.79, 1.57]]}}, "density": {"method": "The volume that VASP's r²SCAN+rVV10 gave after the learned potential's quench.", "known_error": "It was about 4% under the measured density in 32 chalcogenide glasses and films.", "g_per_cm3": 2.6}, "thermal_conductivity": {"method": "Calculated by the harmonic theory of Allen and Feldman, in r²SCAN+rVV10 without spin, by our plane-wave PAW DFT code. That relaxed the cell's atoms again at its volume, to 0.003 eV/Å, and found its force constants by perturbation theory, at 300 eV and Γ. They were interpolated to 4×4×4 wavevectors. The long-ranged forces of the Born charges are left out in this cell, where the filled and empty levels at that k-point, which may be a defect's, lie within 0.5 eV, and the levels there are smeared by 0.05 eV. A mode's diffusivity sums its couplings to the others by the heat flux, and we gave that sum's delta function a Gaussian's standard deviation of 0.69 meV, which is four spacings of the lower half of the modes. The modes have Bose–Einstein statistics, and the structure is frozen at every temperature. Anharmonicity, the long free paths of sound waves, any electrons' heat and a film's interfaces are left out.", "known_error": "It usually reads low, and it failed its check on changes. For about 35 chalcogenide glasses and films at room temperature, it gave a median of about 0.75 of the measured value, and 0.6 to 1.15 for eight in ten. Most bulk selenides read about 0.7, as did Ge₂Sb₂Te₅, the best-measured film, while one laboratory's films and two Te-rich glasses mostly read high. It followed the changes among bulk Ge–Ga–Se glasses, but among like tellurides it did worse than assuming none. Other temperatures are unchecked, and many such glasses soften or crystallise below 600 K.", "cautions": ["Some of these results are doubtful; see the notes after them."], "at_300_k_w_per_m_k": 0.177, "along_x_y_and_z_at_300_k_w_per_m_k": [0.175, 0.171, 0.187], "by_temperature_w_per_m_k": {"100 K": 0.149, "150 K": 0.163, "200 K": 0.171, "250 K": 0.175, "300 K": 0.177, "400 K": 0.18, "500 K": 0.181, "600 K": 0.182}, "notes_on_the_results": {"cautions": ["In this cell, some interpolated modes away from Γ are imaginary, and are left out."]}}, "run_times": ["r²SCAN+rVV10 relaxation, perturbation theory and Allen–Feldman sums in our DFT code (100 atoms): 412 s on 16 vCPUs (AMD EPYC)."]}